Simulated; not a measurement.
{"formula": "AlWO4", "space_group": "Cmmm", "property": "Bader charges", "method": {"name": "r²SCAN+U (U = 3 eV on W), with Bader's analysis of the density", "program": "our DFT code", "known_error": "In our tests on over 100 crystals, our DFT code's and VASP's mean charges of an element differed by 0.01 e in the median, and by about 0.3 e at most, in perchlorates, where our DFT code's match a calculation with all the electrons."}, "notes": ["Sites are numbered by element in the order of the structure's list, and are given only where an element's atoms differ by 0.05 e or more.", "A Bader charge is not an oxidation state: in a salt it's usually smaller, and in an alloy it also counts how the atoms share the space.", "Our own script averages the atoms' charges, and gives any maximum of the density on a bond between two like atoms of a non-metal or metalloid to those atoms.", "The values leave out spin–orbit coupling.", "The remaining notes are on the crystal's structure and ground state.", "A measured crystal that otherwise matches it is reported with a distortion to a lower symmetry, which the calculated one lacks.", "The gap in r²SCAN+U may be too narrow, but a U on Mo or W can also open a gap in a crystal that is really a metal.", "The magnetic orders were compared without spin–orbit coupling, which is strong on W, and can change which is lowest.", "r²SCAN+U can choose the wrong magnetic order, or give one to a crystal that really has none.", "A U can give moments to a compound with one d electron that really has none, as it does the metal SrVO₃, and VO₂, whose ions really pair."], "caution": "The crystal's structure or ground state is in some doubt; see the notes after the results.", "values": {"mean_charges_e": {"Al": 2.6, "W": 2.91, "O": -1.38}, "charges_of_unlike_sites_e": {"O1": -1.43, "O2": -1.33}, "mean_basin_volumes_Å3": {"Al": 3.3, "W": 9.4, "O": 11.9}}, "structure": {"cell": {"a": 6.304, "b": 6.467, "c": 2.961}, "sites": [["Al", "2a", 0, 0, 0], ["W", "2c", 0.5, 0, 0.5], ["O", "4h", 0.1973, 0, 0.5], ["O", "4i", 0, 0.2906, 0]], "relaxed_in": "r²SCAN+U (U = 3 eV on W)", "starting_structure": "a calculated one from the Materials Project"}, "ground_state": {"method": "r²SCAN+U", "program": "our DFT code", "energy_above_hull_meV_per_atom": 7, "magnetic_order": "antiferromagnetic"}, "notes_on_the_results": {"notes": ["The remaining notes are on the crystal's structure and ground state.", "The crystal lies 7 meV per atom above another structure of this formula, a measured one (COD 1544388) in space group C2/m.", "Two compounds that might be among its lowest competing phases, W₈O₂₁ (from the Materials Project, space group Pbam, with 116 atoms in its primitive cell) and W₂₅O₇₃ (from the Materials Project, space group P2/c, with 196 atoms in its primitive cell), went uncalculated, so the energy above the hull may be too low.", "A U works against bonds between atoms of Mo or W, and favours moments in their place: in our tests with r²SCAN, it removed the pairs of MoO₂'s measured structure, and took the real La₂Mo₂O₇ from 9 to 67 meV per atom above the hull. Here such atoms have moments and lie near enough to bond, so those moments, the structure and any gap may be false, and the crystal may seem more stable than it is."]}, "run_times": {"this_property": ["Our DFT code, r²SCAN+U single point with Bader charges (12 atoms, 7×7×7 k-mesh, spin-polarised): 19 s on 4 vCPUs (AMD EPYC)."]}}